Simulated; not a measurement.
{"formula": "W5Si3", "space_group": "I4/mcm", "property": "dilute substitutional solute", "of": {"solute": "S"}, "method": {"name": "r²SCAN supercell, relaxed in a fixed cell and corrected for its strain", "program": "dft", "known_error": "In pure non-magnetic metals, plain r²SCAN missed 22 measured heats of solution by 0.13 eV on average and up to 0.5, 32 changes of volume by 0.6 Å³ and up to 3.8, with transition metals' the worst, and 18 bindings with a vacancy by 0.07 eV and up to 0.2, and all three heats at saturation were 0.3 to 0.7 eV too high; no compound was checked."}, "notes": ["One atom of S took the place of one of W or Si in a supercell of 48 atoms that repeats every 9.6 Å, and the atoms were relaxed in the fixed cell. Each of four unlike sites was calculated.", "An element's sites are numbered in the order in which the structure lists them.", "The values leave out spin–orbit coupling."], "structure": {"cell": {"a": 9.618, "c": 4.941}, "sites": [["W", "4b", 0, 0.5, 0.25], ["W", "16k", 0.0755, 0.2236, 0], ["Si", "4a", 0, 0, 0.25], ["Si", "8h", 0.1678, 0.6678, 0]], "relaxed_in": "r²SCAN", "starting_structure": "a calculated one from the Materials Project"}, "values": {"replaces": "W", "site": ["W", "4b", 0, 0.5, 0.25], "heat_of_solution_from_its_element_eV": 1.51, "chemical_potential_of_the_replaced_atom_for_that_heat_from_its_element_eV": 0.0, "heat_of_solution_at_saturation_eV": 2.87, "change_of_volume_Å3_per_solute_atom": -0.2}, "ground_state": {"method": "r²SCAN", "program": "dft", "energy_above_hull_meV_per_atom": 20, "magnetic_order": "none"}, "notes_on_the_results": {"notes": ["Its heat of solution on W1 is 1.51 eV, counted from orthorhombic S₈ (space group Fddd). By these energies the host lies above a mixture of other phases, and so can't grow in equilibrium. The conditions that those would set stand in for its growth, with a chemical potential, counted from the element at 0 K, of 0.00 eV for W. The heat would be 1.72 eV on Si2, 1.88 eV on W2 and 2.31 eV on Si1. At saturation the heat on W1 is 2.87 eV, with chemical potentials, counted from the elements at 0 K, of −1.36 eV for S and 0.00 eV for W, in equilibrium with solid W₃Si₄ from Alexandria, solid W₂Si from OQMD and solid WS₂ from the Materials Project. That heat depends on how stable solid W₃Si₄ and solid W₂Si really are, for which only a predicted structure was used. The higher the heat at saturation, the less dissolves. The host lies 20 meV per atom above its competing phases of other formulas, and is taken as level with them for the chemical potentials, which is a convention: setting them by the host and some of those phases could move a heat by many times that much.", "With the S on W1, relaxing moves the nearest atoms: 2 W by 0.23 Å inwards on average; 4 Si by between 0.16 Å inwards and 0.43 Å outwards. The S ends 0.87 Å off the site, and as nearest neighbours has 6 W at 2.39 to 2.80 Å and 3 Si at 2.43 to 2.70 Å. By the cell's stress and the host's bulk modulus, each atom of S would hardly change the crystal's volume, by −0.2 Å³. This state has no moments, and no run started with one on the solute.", "On Si2 the S would change the volume by +0.5 Å³, and has 10 W at 2.47 to 3.30 Å and 1 Si at 3.05 Å. On W2 it would change the volume by +4.1 Å³, ends 0.72 Å off the site, and has 3 W at 2.28 to 2.42 Å and 2 Si at 2.52 to 2.69 Å. On Si1 it would change the volume by −0.9 Å³, and has 8 W at 2.56 Å and 2 Si at 2.57 Å.", "No site between the atoms was calculated. Each cell was relaxed again after the S had been pushed 0.3 Å off its place, so that no symmetry could hold it. That lowered the cell's energy by 1.60 eV for the lone S on W1 and 0.20 eV for the lone S on Si2, and the results above are for those forms. A lower form may still have been missed. Zero-point motion and the entropy of vibrations are left out."]}, "run_times": {"this_property": ["Choice of a supercell: 3 s on 16 vCPUs (AMD EPYC).", "r²SCAN single point, 13 runs: from 30 s (48 atoms, 3×3×3 k-mesh, spin-polarised) to 8.9 min (48 atoms, 200 k-points) on 16 vCPUs, summing to 24 min.", "r²SCAN single point, 2 runs (48 atoms, 3×3×3 k-mesh, spin-polarised): 3.4 to 4.7 min each on 4 vCPUs (Intel Xeon).", "r²SCAN relaxation in a fixed cell, 14 runs (48 atoms, 3×3×3 k-mesh): from 23 s (6 steps) to 4.4 min (8 steps) on 16 vCPUs, summing to 19 min.", "Together these used 12 vCPU-hours.", "Its runs, timed or not, include those on the perfect crystal, but not any shared ones behind its elements' energies and its competing phases."]}}